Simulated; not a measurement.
{"title": "Ligand exchange on a hydrogen-ended face, on Si(100)-(2×1), with one H on each dimer atom: Ta(NtBu)(NEt₂)₃ binds at Si–H and loses NEt₂ as HNEt₂", "sort": "ligand exchange on a hydrogen-ended face", "process": "Steps of this sort occur in a precursor's half-cycle of atomic layer deposition. These molecules and this surface are one of many combinations that were calculated for comparison, and need not be a working process.", "equation": "Si–H* + Ta(NtBu)(NEt₂)₃ → Si–Ta(NtBu)(NEt₂)₂* + HNEt₂", "notation": "A star marks what is bound to the surface. NtBu is tert-butylimido and NEt₂ is diethylamido.", "surface": "Si(100)-(2×1), with one H on each dimer atom", "molecules": ["Ta(NtBu)(NEt₂)₃, (tert-butylimido)tris(diethylamido)tantalum (TBTDET)", "HNEt₂, diethylamine"], "series": [{"series": "on several surfaces: Ta(NtBu)(NEt₂)₃ binds at X–H and loses NEt₂ as HNEt₂", "what_changes": "the surface", "here": "Si(100)-(2×1), with one H on each dimer atom"}, {"series": "on Si(100)-(2×1), with one H on each dimer atom: M(NtBu)(NEt₂)₃ binds at Si–H and loses NEt₂ as HNEt₂", "what_changes": "the central atom M", "here": "Ta"}, {"series": "on Si(100)-(2×1), with one H on each dimer atom: Ta(NtBu)L₃ binds at Si–H and loses L as HL", "what_changes": "the ligand L", "here": "NEt₂"}], "method": {"slab": "The slab was cut from the bulk crystal, with 7 atomic layers and an H-capped back. The lowest 2 layers and their H are held. The cell has r²SCAN+rVV10's own lattice constants. This is the flat monohydride, whereas a wafer that was last cleaned in HF is rougher and richer in H. For this record DFT relaxed all but the 32 held atoms of the slab's 80 (Si₅₆H₂₄), in a periodic cell of 10.87 by 10.87 Å at 90° (1.18 nm²) that is 32.5 Å high. Any DFT that went into making the slab beforehand, as for its lattice constants, was done in our DFT code, another plane-wave PAW code.", "dft": "Plane-wave PAW DFT in VASP 6.6.1, with a cutoff of 500 eV, a 2×2 mesh of k-points shifted from Γ by 0.5 and 0.5 of a step, Gaussian smearing of 0.01 eV and a dipole correction. Each gas is one molecule in a box, at the same cutoff. The PAW datasets are VASP's C_GW_new, H_GW, N_GW_new, Si and Ta_sv_GW, whose projectors are applied in real space on slabs. Structures were converged on r²SCAN+rVV10's own forces, to 0.03 eV/Å unless a doubt says otherwise, by our optimiser, in which a learned potential only chooses the next point. Each energy is then a single point from a fresh start, with its total moment held at a whole number. Where a closed shell on a slab had orbitals that polarise easily, or a narrow gap, a start with opposed moments was tried too, and a triplet if that won, if the gap was narrow or, in r²SCAN+rVV10, if one atom had filled and empty levels close together. A molecule with a small gap was tried at other total moments. Other methods began from r²SCAN+rVV10's moments, and on a slab kept an open shell's total. The lowest state is given, and that search can miss a lower one. The values in HSE06-D3(BJ), rev-vdW-DF2 and RPBE are such single points on r²SCAN+rVV10's structures, and not those methods' own minima or saddles. RPBE has no dispersion term, so can put a state that dispersion binds, as it does a large adsorbed molecule, far too high. Short launches in RPBE start each run, seed its spins, and print the charges of r²SCAN+rVV10's orbitals, which they then hold still. Their energies and forces, of which VASP can warn, aren't used.", "search": "Paths were searched with the potential PET-MAD (PET-MAD-S 1.6, learned from r²SCAN without spin), with D3(BJ) added. From 2 choices of reacting atoms it relaxed 288 poses with the bonds half made, tried to climb from 37 of them to saddles, and drove the bonds from 20 other starts, and found 25 paths, repeats included. A second learned potential made 153 further searches for saddles and relaxed 200 poses of the adsorbed gas. 5 of the lowest paths were then tried in DFT. The record gives one that runs downhill from the gas if there is one, and otherwise the lowest, preferring those without side reactions. Each saddle has a negative curvature in DFT, and was followed down on both sides. A lower path, or another reaction altogether, may exist. Any barrier between the gas and the path's start wasn't searched for in DFT.", "clusters": "A value “on a cluster” is the slab's in HSE06-D3(BJ), plus the named method's less HSE06-D3(BJ)'s on C16H49N4Si4Ta, which is cut from each structure around the reacting atoms, with H on its 8 cut bonds. A gas is its own cluster. Those runs are PySCF's, all-electron and scalar-relativistic (X2C), with density fitting and no counterpoise correction. The functionals are in x2c-TZVPPall with added diffuse functions, and the VV10 and rVV10 terms are evaluated on densities that were converged without them. Whatever the cluster leaves out, such as most of a molecule's binding by dispersion, stays the hybrid's. In six other cases, ωB97M-V's values on a cluster lay a mean 0.07 eV (6%) from its values on the whole slab in our DFT code, mostly binding more, and 0.19 eV (25%) for one adsorption.", "zero_point_terms": "They are harmonic, from the vibrations of 17 atoms at and around the reacting bonds, with all the others held. Each is for r²SCAN+rVV10's own states, and needn't suit a method whose value is between others. None is given for a value whose free molecule isn't wholly among those atoms. DFT's are from central differences of 0.03 Å, which soften the turning of an X–H, so that a free H₂'s or HF's reads up to about 200i cm⁻¹. "}, "known_errors": ["This sort of step hasn't been checked against measurements. Where 17 of our saddles' energies from the gas were set against experiments, mostly for small molecules on silicon and metals, r²SCAN+rVV10 was off by 0.38 eV on average (70% of their mean size), and too low in 16. On the same structures the error was 0.30 eV (55%) in rev-vdW-DF2, 0.28 eV (51%) in RPBE. These checks, and any counts of repeated searches, are from calculations in our DFT code, another code. On our DFT code's structures for 81 cases, VASP's barriers and energies differed from that code's by a mean 0.016 eV in r²SCAN+rVV10 (1.4% of their mean size), by 0.009 eV or less in HSE06-D3(BJ) and RPBE (under 1%), and by 0.031 eV in rev-vdW-DF2 (3%). In the 38 quickest of 64 cases that were repeated whole, r²SCAN+rVV10's values differed by a median 0.013 eV (1%). But three of those searches ended with another path or site, and had values up to fourfold, or 1.5 eV, apart.", "In 97 random steps of this kind, searched with one potential, a second search with twice the tries found a path more than 0.1 eV lower, or one with no barrier, in 16, where barriers averaged 0.9 eV. Three slower ones hadn't ended, and neither search can find a mechanism that wasn't among its routes.", "In our DFT code, a finer k-mesh moved barriers and reaction energies by under 0.01 eV on average (under 1%), and by 0.17 eV at most.", "Energies are electronic ones, extrapolated to no smearing, with no zero-point, thermal or entropy terms and no spin–orbit coupling. They hold for this slab and coverage, and the slab's size wasn't varied for this case."], "doubts": ["Some of these results are doubtful; see the notes after them."], "reacting_bonds": {"site_and_mechanism": "at a SiH bonded to three Si, with that group's own hydrogen", "bonds_to_form": ["H79–N98", "Ta81–Si55"], "bonds_to_break": ["Si55–H79"], "bonds_free_to_break_or_stay": ["Ta81–N98"]}, "outcome": "One saddle was found on the path. The path's largest rise is from the adsorbed complex to the products apart.", "values": [{"quantity": "barrier", "definition": "The energy of the saddle less that of the adsorbed complex. The path itself starts 0.04 eV above the latter, and no barrier between those two was calculated.", "eV": {"r²SCAN+rVV10": 0.76, "HSE06-D3(BJ)": 0.74, "rev-vdW-DF2": 0.74, "RPBE": 1.02, "ωB97M-V on a cluster": null}, "agreement": "The slab's 3 methods with dispersion span 0.02 eV, or 3% of r²SCAN+rVV10's value.", "zero_point_term_to_add_eV": {"r²SCAN+rVV10": -0.04}}, {"quantity": "saddle's energy from the gas", "definition": "The energy of the saddle less that of the reactants apart. It's negative where the saddle lies below the gas's level.", "eV": {"r²SCAN+rVV10": -0.17, "HSE06-D3(BJ)": -0.39, "rev-vdW-DF2": -0.23, "RPBE": 1.55, "ωB97M-V on a cluster": null}, "agreement": "The slab's 3 methods with dispersion agree on the sign, and span 0.22 eV, or 129% of r²SCAN+rVV10's value. RPBE, without dispersion, has the opposite sign to r²SCAN+rVV10."}, {"quantity": "reverse barrier", "definition": "The energy of the saddle less that of the path's end.", "eV": {"r²SCAN+rVV10": 0.32, "HSE06-D3(BJ)": 0.4, "rev-vdW-DF2": 0.27, "RPBE": -0.4, "ωB97M-V on a cluster": null}, "agreement": "The slab's 3 methods with dispersion span 0.13 eV, or 41% of r²SCAN+rVV10's value. RPBE, without dispersion, has the opposite sign to r²SCAN+rVV10.", "zero_point_term_to_add_eV": {"r²SCAN+rVV10": -0.19}}, {"quantity": "largest rise", "definition": "Each method's own largest rise from one state to a later one, between the reactants and the products, among the states that it calculated. In r²SCAN+rVV10 it's from the adsorbed complex to the products apart.", "eV": {"r²SCAN+rVV10": 0.92, "HSE06-D3(BJ)": 0.79, "rev-vdW-DF2": 0.9, "RPBE": 1.95, "ωB97M-V on a cluster": null}, "agreement": "The slab's 3 methods with dispersion span 0.13 eV, or 14% of r²SCAN+rVV10's value."}, {"quantity": "adsorption energy", "definition": "The energy of the adsorbed complex less that of the reactants apart. It's negative where the gas binds, before it reacts. Only places near the reacting sites were searched.", "eV": {"r²SCAN+rVV10": -0.94, "HSE06-D3(BJ)": -1.13, "rev-vdW-DF2": -0.97, "RPBE": 0.53, "ωB97M-V on a cluster": null}, "agreement": "The slab's 3 methods with dispersion agree on the sign, and span 0.19 eV, or 20% of r²SCAN+rVV10's value. RPBE, without dispersion, has the opposite sign to r²SCAN+rVV10."}, {"quantity": "reaction energy", "definition": "The energy of the products apart less that of the reactants apart. It's negative where the step releases energy. The surface after was relaxed from this path's end, and may not be in its lowest form.", "eV": {"r²SCAN+rVV10": -0.02, "HSE06-D3(BJ)": -0.34, "rev-vdW-DF2": -0.07, "RPBE": 0.88, "ωB97M-V on a cluster": -0.14}, "agreement": "The slab's 3 methods with dispersion agree on the sign, and span 0.32 eV."}, {"quantity": "reaction energy to the lowest product found", "definition": "The same equation's energy, to the lowest product of a separate search over sites and conformers, which a learned potential proposed and DFT relaxed. No path to that product was calculated. This case's series take this value. Its route or site, before it relaxed: at a SiH bonded to three Si, with that group's own hydrogen. In it Si55 is bonded to Si42, Si47, Si54 and Ta81; Ta81 is bonded to N86, N98, N128 and Si55.", "eV": {"r²SCAN+rVV10": -0.39, "HSE06-D3(BJ)": -0.77, "rev-vdW-DF2": -0.48, "RPBE": 0.51}, "agreement": "The slab's 3 methods with dispersion agree on the sign, and span 0.38 eV, or 97% of r²SCAN+rVV10's value. RPBE, without dispersion, has the opposite sign to r²SCAN+rVV10."}, {"quantity": "reaction energy before anything leaves", "definition": "The energy of the path's end less that of the reactants apart.", "eV": {"r²SCAN+rVV10": -0.49, "HSE06-D3(BJ)": -0.78, "rev-vdW-DF2": -0.5, "RPBE": 1.95, "ωB97M-V on a cluster": null}, "agreement": "The slab's 3 methods with dispersion agree on the sign, and span 0.29 eV, or 59% of r²SCAN+rVV10's value. RPBE, without dispersion, has the opposite sign to r²SCAN+rVV10."}, {"quantity": "desorption energy of what leaves", "definition": "The energy of the products apart less that of the path's end. It includes the surface's relaxation afterwards, and no barrier to it was searched for.", "eV": {"r²SCAN+rVV10": 0.48, "HSE06-D3(BJ)": 0.44, "rev-vdW-DF2": 0.43, "RPBE": -1.07, "ωB97M-V on a cluster": null}, "agreement": "The slab's 3 methods with dispersion agree on the sign, and span 0.05 eV, or 10% of r²SCAN+rVV10's value. RPBE, without dispersion, has the opposite sign to r²SCAN+rVV10."}], "rate_constants": {"about": "log₁₀ of rates in s⁻¹ over one saddle at one site, by harmonic transition-state theory. Each takes its method's energies, and r²SCAN+rVV10's quantum vibrations of the atoms that the zero-point terms cover, with those under 50 cm⁻¹ raised to that. The spread is that of the methods with dispersion. It isn't the whole error, since tunnelling, other paths, anharmonic motion and the other atoms' entropy are left out. None is given where a barrier is too low for the theory, or from a molecule that the method binds by under 3kT. They haven't been checked against measurements, and aren't rates of growth or etching.", "tables": [{"of": "From the adsorbed complex over the saddle. The molecule can desorb instead, so this doesn't rank gases by how readily they react. The products lie above this saddle, so the whole step can be far slower.", "rates": [{"celsius": 100, "log10_per_second": {"r²SCAN+rVV10": 3.0, "HSE06-D3(BJ)": 3.2, "rev-vdW-DF2": 3.2, "RPBE": null}, "spread_in_decades": 0.2}, {"celsius": 200, "log10_per_second": {"r²SCAN+rVV10": 5.1, "HSE06-D3(BJ)": 5.3, "rev-vdW-DF2": 5.3, "RPBE": null}, "spread_in_decades": 0.2}, {"celsius": 300, "log10_per_second": {"r²SCAN+rVV10": 6.5, "HSE06-D3(BJ)": 6.6, "rev-vdW-DF2": 6.6, "RPBE": null}, "spread_in_decades": 0.1}, {"celsius": 400, "log10_per_second": {"r²SCAN+rVV10": 7.4, "HSE06-D3(BJ)": 7.6, "rev-vdW-DF2": 7.6, "RPBE": null}, "spread_in_decades": 0.2}]}, {"of": "Backwards from the path's end over the saddle. The molecule can desorb instead, so this doesn't rank gases by how readily they react.", "rates": [{"celsius": 100, "log10_per_second": {"r²SCAN+rVV10": 11.1, "HSE06-D3(BJ)": 10.1, "rev-vdW-DF2": 11.8, "RPBE": null}, "spread_in_decades": 1.7}, {"celsius": 200, "log10_per_second": {"r²SCAN+rVV10": 11.6, "HSE06-D3(BJ)": 10.7, "rev-vdW-DF2": null, "RPBE": null}}, {"celsius": 300, "log10_per_second": {"r²SCAN+rVV10": 11.9, "HSE06-D3(BJ)": 11.2, "rev-vdW-DF2": null, "RPBE": null}}, {"celsius": 400, "log10_per_second": {"r²SCAN+rVV10": 12.1, "HSE06-D3(BJ)": 11.5, "rev-vdW-DF2": null, "RPBE": null}}]}]}, "notes": ["Where two minima follow each other on the path, the saddle between them wasn't located. They can differ in conformation or in bonding.", "ωB97M-V on a cluster gave no energy for the saddle, the path's end and the adsorbed complex. Its cluster's calculation crashed, or ran out of time or memory.", "HSE06-D3(BJ)'s exact exchange is on VASP's coarser grid (PRECFOCK = Fast). "], "states": {"about": "All of these are r²SCAN+rVV10's, unless a key names another method. An atom's number is its place in the cell, and a bonded neighbour is any atom within about 1.3 times the sum of the covalent radii, which at a saddle can be a mere contact. Energies count from the surface before the step, with any arriving gas far away. An imaginary wavenumber is from DFT's curvature along a direction that the optimiser's model gave, so its size is roughly a lower limit. Stiff vibrations are the harmonic ones above 1300 cm⁻¹, of the atoms around the reacting bonds alone. A slab's gap and edges are those of the whole thin slab at its k-points, surface states and underside included, so they aren't the material's own. Those points omit Γ, so they can overstate even the slab's gap, and serve only to compare states. Where a molecule has no bound empty level, its LUMO is a state of its box. The dipole is the whole cell's, and is positive where its positive end is on top. Bader's charges are left out where their basins were doubtful, and on a slab with covalent bonds between like atoms, where their signs can mislead. Hirshfeld's are on another scale, and are usually several times smaller. ", "in_order": [{"state": "the surface before the step", "is": "a minimum", "lengths_Å": {"Si55–H79": 1.49}, "stiff_vibrations_per_cm": [2154, 2161], "bonded_neighbours_Å": {"Si55": "H79 1.49, Si47 2.35, Si42 2.36, Si54 2.41", "H79": "Si55 1.49"}, "hirshfeld_charges_e": {"Si55": 0.07, "H79": -0.07}, "gap_eV": {"r²SCAN+rVV10": 1.69, "HSE06-D3(BJ)": 2.12}, "band_edges_from_the_vacuum_eV": {"r²SCAN+rVV10": {"highest_filled": -5.25, "lowest_empty": -3.56}, "HSE06-D3(BJ)": {"highest_filled": -5.51, "lowest_empty": -3.39}}, "dipole_e_Å": 0.04}, {"state": "the arriving gas", "is": "a molecule of TaC₁₆H₃₉N₄", "lengths_Å": {"Ta81–N98": 1.98}, "bonded_neighbours_Å": {"Ta81": "N86 1.79, N98 1.98, N113 2.00, N128 2.02", "N98": "C97 1.46, C99 1.46, Ta81 1.98"}, "hirshfeld_charges_e": {"N98": -0.23}, "homo_lumo_gap_eV": {"r²SCAN+rVV10": 4.28, "HSE06-D3(BJ)": 4.84}}, {"state": "the adsorbed complex", "is": "a minimum off the path, the lowest that was found with the gas whole, which may lie at another site", "energy_eV": -0.94, "lengths_Å": {"Ta81–N98": 2.0, "H122–H74": 2.28, "H110–H76": 2.29}, "bonded_neighbours_Å": {"H74": "Si50 1.49", "H76": "Si52 1.49", "Ta81": "N86 1.79, N128 1.99, N98 2.00, N113 2.01", "N98": "C97 1.46, C99 1.46, Ta81 2.00", "H110": "C100 1.09", "H122": "C114 1.10"}, "hirshfeld_charges_e": {"H74": -0.06, "H76": -0.06, "N98": -0.23, "H110": 0.03, "H122": 0.02}, "gap_eV": {"r²SCAN+rVV10": 1.32, "HSE06-D3(BJ)": 2.06}, "dipole_e_Å": 0.21}, {"state": "the path's start", "is": "a minimum", "energy_eV": -0.89, "lengths_Å": {"H79–N98": 2.56, "Ta81–Si55": 4.84, "Si55–H79": 1.49, "Ta81–N98": 2.01}}, {"state": "the saddle", "is": "a saddle", "energy_eV": -0.17, "lengths_Å": {"H79–N98": 1.31, "Ta81–Si55": 4.42, "Si55–H79": 1.86, "Ta81–N98": 2.13}, "angles_deg": {"Si55–H79–N98": 169, "Ta81–N98–H79": 107, "H79–Si55–Ta81": 24, "N98–Ta81–Si55": 42}, "imaginary_wavenumber_per_cm": 946, "bonded_neighbours_Å": {"Si55": "H79 1.86, Si42 2.37, Si47 2.37, Si54 2.42", "H79": "N98 1.31, Si55 1.86", "Ta81": "N86 1.77, N113 1.96, N128 1.99, N98 2.13", "N98": "H79 1.31, C99 1.48, C97 1.49, Ta81 2.13"}, "hirshfeld_charges_e": {"Si55": -0.04, "H79": 0.0, "N98": -0.16}, "gap_eV": {"r²SCAN+rVV10": 1.6, "HSE06-D3(BJ)": 2.05}, "dipole_e_Å": 1.03}, {"state": "intermediate 1", "is": "a minimum", "energy_eV": -0.25, "lengths_Å": {"H79–N98": 1.09, "Ta81–Si55": 4.31, "Si55–H79": 2.26, "Ta81–N98": 2.21}}, {"state": "the path's end", "is": "a minimum", "energy_eV": -0.49, "lengths_Å": {"H79–N98": 1.02, "Ta81–Si55": 3.16, "Si55–H79": 2.69, "Ta81–N98": 2.37}, "bonded_neighbours_Å": {"Si55": "Si47 2.42, Si54 2.43, Si42 2.44, Ta81 3.16", "H79": "N98 1.02", "Ta81": "N86 1.77, N113 1.97, N128 2.02, N98 2.37, Si55 3.16", "N98": "H79 1.02, C99 1.48, C97 1.49, Ta81 2.37"}, "hirshfeld_charges_e": {"Si55": -0.1, "H79": 0.08, "N98": -0.12}, "gap_eV": {"r²SCAN+rVV10": 1.66, "HSE06-D3(BJ)": 2.09}, "dipole_e_Å": 0.82}, {"state": "the surface after the step", "is": "a minimum", "lengths_Å": {"Ta81–Si55": 2.71}, "stiff_vibrations_per_cm": [2127], "bonded_neighbours_Å": {"Si55": "Si47 2.37, Si42 2.41, Si54 2.43, Ta81 2.71", "Ta81": "N86 1.78, N113 1.96, N128 1.97, Si55 2.71"}, "hirshfeld_charges_e": {"Si55": -0.1}, "gap_eV": {"r²SCAN+rVV10": 1.68, "HSE06-D3(BJ)": 2.11}, "band_edges_from_the_vacuum_eV": {"r²SCAN+rVV10": {"highest_filled": -4.4, "lowest_empty": -2.72}, "HSE06-D3(BJ)": {"highest_filled": -4.66, "lowest_empty": -2.55}}, "dipole_e_Å": 0.6}, {"state": "the leaving gas", "is": "a molecule of C₄H₁₁N", "lengths_Å": {"H79–N98": 1.02}, "bonded_neighbours_Å": {"H79": "N98 1.02", "N98": "H79 1.02, C99 1.46, C97 1.46"}, "hirshfeld_charges_e": {"H79": 0.1, "N98": -0.17}, "homo_lumo_gap_eV": {"r²SCAN+rVV10": 5.12, "HSE06-D3(BJ)": 5.57}}]}, "structures": {"about": "Positions in Å of the reacting groups and the atoms that hold them, with the vacuum along +z. The slab is periodic in its plane, so two bonded atoms may be printed a cell apart. The minima and saddles are r²SCAN+rVV10's.", "the path's start": "Si42 6.87 9.43 13.73; Si47 9.58 12.15 13.73; Si54 10.38 8.65 14.92; Si55 8.68 10.34 14.94; H79 8.32 10.63 16.36; Ta81 8.92 10.46 19.77; C82 12.28 11.84 21.47; C83 11.98 11.42 20.03; C84 12.24 12.60 19.08; C85 12.89 10.25 19.63; N86 10.61 11.01 19.93; H87 11.64 12.68 21.77; H88 13.32 12.15 21.58; H89 12.09 11.00 22.15; H90 13.28 12.93 19.14; H91 11.60 13.45 19.34; H92 12.02 12.31 18.05; H93 12.70 9.95 18.60; H94 12.71 9.39 20.29; H95 13.95 10.54 19.72; C96 8.58 14.12 18.59; C97 8.47 12.80 17.83; N98 7.87 11.73 18.62; C99 6.41 11.81 18.71; C100 5.68 11.26 17.49; H101 9.17 13.98 19.50; H102 7.60 14.52 18.87; H103 9.08 14.88 17.97; H104 9.46 12.49 17.52; H105 7.89 12.96 16.91; H106 6.10 12.86 18.88; H107 6.08 11.26 19.60; H108 6.05 11.71 16.57; H109 4.60 11.47 17.56; H110 5.80 10.18 17.40; C111 10.38 7.04 20.36; C112 10.12 7.68 19.01; N113 8.99 8.61 19.01; C114 7.79 8.09 18.36; C115 7.20 6.84 18.99; H116 11.24 6.36 20.31; H117 9.51 6.48 20.72; H118 10.61 7.82 21.10; H119 9.95 6.90 18.25; H120 11.02 8.22 18.69; H121 7.03 8.89 18.36; H122 8.00 7.89 17.29; H123 6.92 7.02 20.04; H124 6.31 6.52 18.44; H125 7.92 6.01 18.98; C126 9.19 9.67 23.76; C127 8.73 10.82 22.87; N128 8.15 10.39 21.61; C129 6.91 9.63 21.71; C130 5.75 10.39 22.36; H131 9.67 10.05 24.66; H132 9.91 9.04 23.23; H133 8.36 9.03 24.08; H134 9.58 11.46 22.64; H135 8.01 11.44 23.43; H136 6.60 9.34 20.69; H137 7.07 8.68 22.24; H138 4.83 9.82 22.27; H139 5.94 10.56 23.42; H140 5.61 11.36 21.88", "the saddle": "Si42 6.92 9.46 13.76; Si47 9.56 12.11 13.76; Si54 10.32 8.71 14.94; Si55 8.61 10.42 15.13; H79 8.30 10.88 16.90; Ta81 8.94 10.07 19.52; C82 12.23 11.04 21.58; C83 12.00 10.88 20.07; C84 12.37 12.18 19.35; C85 12.88 9.74 19.53; N86 10.61 10.56 19.84; H87 11.64 11.86 21.98; H88 13.29 11.25 21.78; H89 11.95 10.12 22.11; H90 13.42 12.43 19.54; H91 11.75 13.01 19.70; H92 12.23 12.07 18.27; H93 12.70 9.60 18.46; H94 12.65 8.80 20.05; H95 13.94 9.97 19.68; C96 9.01 13.64 18.98; C97 9.02 12.62 17.86; N98 8.16 11.43 18.08; C99 6.74 11.86 18.06; C100 5.73 10.73 17.96; H101 9.31 13.19 19.93; H102 8.02 14.10 19.10; H103 9.71 14.44 18.75; H104 10.04 12.25 17.69; H105 8.70 13.09 16.91; H106 6.62 12.51 17.18; H107 6.53 12.48 18.94; H108 5.93 10.10 17.09; H109 4.73 11.15 17.83; H110 5.71 10.11 18.86; C111 10.39 6.57 20.20; C112 10.16 7.25 18.86; N113 9.06 8.21 18.89; C114 7.82 7.75 18.28; C115 7.19 6.52 18.91; H116 11.24 5.88 20.14; H117 9.51 6.01 20.53; H118 10.62 7.32 20.96; H119 9.95 6.50 18.08; H120 11.07 7.77 18.55; H121 7.09 8.58 18.30; H122 7.99 7.57 17.21; H123 6.98 6.68 19.97; H124 6.26 6.27 18.39; H125 7.86 5.66 18.82; C126 8.87 10.01 23.54; C127 8.41 10.94 22.42; N128 7.94 10.25 21.23; C129 6.74 9.43 21.42; C130 5.50 10.23 21.79; H131 9.30 10.59 24.36; H132 9.64 9.33 23.16; H133 8.06 9.41 23.95; H134 9.24 11.59 22.12; H135 7.62 11.60 22.80; H136 6.55 8.89 20.48; H137 6.92 8.65 22.17; H138 4.62 9.57 21.81; H139 5.59 10.68 22.78; H140 5.32 11.03 21.06", "the path's end": "Si42 6.96 9.48 13.85; Si47 9.54 12.07 13.82; Si54 10.37 8.67 14.95; Si55 8.68 10.37 15.33; H79 7.39 12.22 16.80; Ta81 8.73 10.53 18.48; C82 11.60 11.63 20.97; C83 11.66 11.39 19.46; C84 12.23 12.64 18.78; C85 12.57 10.19 19.18; N86 10.33 11.11 18.94; H87 11.03 12.53 21.21; H88 12.61 11.75 21.36; H89 11.13 10.78 21.48; H90 13.20 12.89 19.23; H91 11.56 13.49 18.90; H92 12.38 12.46 17.72; H93 12.56 9.94 18.12; H94 12.23 9.31 19.75; H95 13.59 10.41 19.48; C96 8.69 14.21 19.16; C97 8.31 13.72 17.78; N98 7.53 12.45 17.79; C99 6.19 12.62 18.38; C100 5.25 11.54 17.86; H101 9.30 13.47 19.68; H102 7.81 14.43 19.78; H103 9.27 15.13 19.07; H104 9.21 13.54 17.18; H105 7.71 14.48 17.26; H106 5.80 13.61 18.12; H107 6.28 12.56 19.47; H108 5.19 11.57 16.77; H109 4.24 11.69 18.24; H110 5.58 10.54 18.15; C111 10.06 7.29 20.21; C112 10.01 7.65 18.73; N113 8.94 8.57 18.40; C114 7.76 7.96 17.80; C115 7.12 6.82 18.56; H116 10.90 6.62 20.42; H117 9.14 6.81 20.54; H118 10.19 8.21 20.80; H119 9.91 6.73 18.12; H120 10.96 8.10 18.44; H121 7.01 8.75 17.62; H122 8.02 7.62 16.78; H123 6.82 7.11 19.57; H124 6.24 6.46 18.02; H125 7.81 5.98 18.65; C126 8.50 10.55 22.60; C127 8.10 11.41 21.40; N128 7.71 10.64 20.22; C129 6.64 9.69 20.51; C130 5.39 10.27 21.16; H131 8.93 11.18 23.38; H132 9.25 9.81 22.31; H133 7.65 10.02 23.04; H134 8.95 12.04 21.12; H135 7.30 12.09 21.71; H136 6.34 9.21 19.57; H137 7.03 8.87 21.14; H138 4.63 9.49 21.26; H139 5.59 10.66 22.16; H140 4.97 11.08 20.56"}, "notes_on_the_results": {"doubts": ["In the saddle the molecule comes within 2.5 Å of its periodic image, so the values are those of a crowded layer."]}, "run_times": ["search for the step's paths with the learned potential PET-MAD and D3(BJ) (140 atoms): 15,708 s on 16 vCPUs (AMD EPYC).", "first guesses at the step's saddles with the learned potential PET-MAD and D3(BJ) (140 atoms): 980 s on 16 vCPUs (AMD EPYC).", "searches for saddles and their ends with a learned potential, and not DFT, 3 runs (140 atoms): 26 to 307 s each on one shared H100.", "relaxations with a learned potential, and not DFT, 2 runs (124 to 140 atoms): 22 to 42 s each on one shared H100.", "checks of the proposed structures with the learned potential PET-MAD and D3(BJ), 2 runs (140 atoms): 92 to 362 s each on 8 vCPUs (AMD EPYC).", "search for the lowest product with the learned potential PET-MAD and D3(BJ) (140 atoms): 603 s on 16 vCPUs (Intel Xeon).", "single points of a molecule or a capped cluster in HSE06-D3(BJ), ωB97M-V, r²SCAN+rVV10, in a triple-zeta basis, in PySCF, 2 runs (14 to 16 atoms): 81 to 88 s each on 8 vCPUs (AMD EPYC).", "single points of a molecule or a capped cluster in HSE06-D3(BJ), ωB97M-V, r²SCAN+rVV10, in a triple-zeta basis, in PySCF, 2 runs (58 to 60 atoms): 893 to 1,024 s each on 32 vCPUs (AMD EPYC).", "single points of a molecule or a capped cluster in HSE06-D3(BJ), ωB97M-V, r²SCAN+rVV10, in a triple-zeta basis, in PySCF, in which at least one calculation stopped for want of memory, 3 runs (74 atoms): 99 to 113 s each on 32 vCPUs (AMD EPYC, Intel Xeon).", "single points of a molecule or a capped cluster in HSE06-D3(BJ), ωB97M-V, r²SCAN+rVV10, in a triple-zeta basis, in PySCF, in which at least one calculation stopped for want of memory, 3 runs (74 atoms): 256 to 288 s each on 60 vCPUs (AMD EPYC, Intel Xeon)."]}